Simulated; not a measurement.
{"formula": "RbGdZnSe3", "space_group": "Cmcm", "property": "Mössbauer parameters", "of": {"nucleus": "155Gd"}, "method": {"name": "r²SCAN+rVV10", "program": "dft", "known_error": "In our tests its isomer shifts missed 17 measured ones by 0.02 mm/s on average, of a range of 0.7."}, "notes": ["The parameters are for atoms at rest. Velocities are for the γ ray of 86.5 keV. The coupling is eQVzz, for the ground level's tabulated quadrupole moment Q of +1270 mb (Stone, IAEA, INDC(NDS)-0833, 2021).", "The isomer shift is against a source in SmPd₃, from the density at the nucleus by a straight line that is fitted to the measured shifts of 17 sites. Thirteen of those sites are in closely related silicides, and none is in an oxide. In our tests on three metals, Vzz was 0.4 to 1.6 times the measured one.", "Spin–orbit coupling is left out, which can move the gradients at and beside Gd. In our tests it moved some heavy elements' by next to nothing, and Bi's in Bi₂Se₃ by over half.", "The gradients are those of the magnetic state, whose order, uneven filling of the orbitals or slight distortion can give a site a gradient or an asymmetry that the structure's symmetry forbids.", "The remaining notes are on the crystal's structure and ground state.", "The gap in r²SCAN+rVV10 is typically 20 to 30% too narrow, by our tests.", "r²SCAN+rVV10 can choose the wrong magnetic order, or give one to a crystal that really has none."], "values": {"sites": {"Gd": {"isomer_shift_mm_per_s": 0.52, "quadrupole_coupling_mm_per_s": 2.87, "Vzz_1e21_V_per_m2": 6.53, "asymmetry": 0.23, "Vzz_axis": "towards a neighbouring Se"}}}, "structure": {"cell": {"a": 4.148, "b": 14.98, "c": 10.975}, "sites": [["Rb", "4c", 0, 0.2567, 0.25], ["Gd", "4a", 0, 0, 0], ["Zn", "4c", 0, 0.5398, 0.25], ["Se", "4c", 0, 0.9399, 0.25], ["Se", "8f", 0, 0.3741, 0.5629]], "relaxed_in": "r²SCAN+rVV10", "starting_structure": "a calculated one, made by putting other elements into a structure from the Materials Project or the Crystallography Open Database and relaxing it with the learned potential PET-OMat"}, "ground_state": {"method": "r²SCAN+rVV10", "program": "dft", "energy_above_hull_meV_per_atom": 0, "magnetic_order": "antiferromagnetic"}, "notes_on_the_results": {"notes": ["No hyperfine field is given, since in our tests at Eu and Gd its contact part was 3 to 8 times the whole measured field."]}, "run_times": {"this_property": ["r²SCAN+rVV10 single point with electric field gradients (24 atoms, 72 k-points, spin-polarised): 46 s on 16 vCPUs (AMD EPYC)."]}}